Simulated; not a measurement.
{"formula": "Rb2CdFeCl6", "space_group": "C2/m", "property": "Bader charges", "method": {"name": "r²SCAN+U+rVV10 (U = 2.5 eV on Fe), with Bader's analysis of the density", "program": "our DFT code", "known_error": "In our tests on over 100 crystals, our DFT code's and VASP's mean charges of an element differed by 0.01 e in the median, and by about 0.3 e at most, in perchlorates, where our DFT code's match a calculation with all the electrons."}, "notes": ["A Bader charge is not an oxidation state: in a salt it's usually smaller, and in an alloy it also counts how the atoms share the space.", "Our own script averages the atoms' charges, and gives any maximum of the density on a bond between two like atoms of a non-metal or metalloid to those atoms.", "The remaining notes are on the crystal's structure and ground state.", "In our tests on five chlorides and bromides, the gap in r²SCAN with a U was up to 1.5 eV too narrow.", "r²SCAN+U+rVV10 can choose the wrong magnetic order, or give one to a crystal that really has none.", "With a U, an order of the d orbitals can distort a crystal far more than it really does."], "values": {"mean_charges_e": {"Rb": 0.88, "Cd": 1.22, "Fe": 1.37, "Cl": -0.72}, "mean_basin_volumes_Å3": {"Rb": 27.8, "Cd": 15.5, "Fe": 10.7, "Cl": 30.1}}, "structure": {"cell": {"a": 12.294, "b": 7.068, "c": 12.707, "beta": 108.17}, "sites": [["Rb", "4i", 0.1276, 0, 0.3935], ["Rb", "4i", 0.3016, 0, 0.8615], ["Cd", "4i", 0.4003, 0, 0.2337], ["Fe", "2a", 0, 0, 0], ["Fe", "2d", 0, 0.5, 0.5], ["Cl", "4i", 0.1791, 0, 0.1567], ["Cl", "4i", 0.3871, 0, 0.6366], ["Cl", "8j", 0.0797, 0.2448, 0.9044], ["Cl", "8j", 0.1228, 0.253, 0.6167]], "relaxed_in": "r²SCAN+U+rVV10 (U = 2.5 eV on Fe)", "starting_structure": "a calculated one from the Open Quantum Materials Database"}, "ground_state": {"method": "r²SCAN+U+rVV10", "program": "our DFT code", "energy_above_hull_meV_per_atom": 14, "magnetic_order": "antiferromagnetic"}, "notes_on_the_results": {"notes": ["The remaining notes are on the crystal's structure and ground state.", "The crystal's relaxation began in space group R-3m with 20 atoms in the primitive cell, and didn't keep that symmetry."]}, "run_times": {"this_property": ["Our DFT code, r²SCAN+U+rVV10 single point with Bader charges (40 atoms, 54 k-points, spin-polarised): 4.1 min on 16 vCPUs (Intel Xeon)."]}}